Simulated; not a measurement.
{"series": "CH3OH* + Br* → CH3O* + HBr* on Mo(110)", "what_changes": "the layer that covers the face", "about": "These values are gathered from the members' own records, and the series may have further members that aren't given here. A pair of members is compared in the methods that have both. The methods disagree on it if two put it in opposite orders, each by more than any stated margin, and it's otherwise too close to tell if one is within that margin. Signs are counted likewise. A percentage is null where the mean size is within the margin. Agreement between methods doesn't show that they're right.", "quantities": [{"quantity": "the top above the reactants, in eV", "methods_and_checks": ["Plane-wave PAW DFT. rev-vdW-DF2 made the structures and vibrations, from starts that learned potentials proposed, and r²SCAN+rVV10, optB88-vdW and RPBE are single points on those structures. optB88-vdW is close kin to rev-vdW-DF2, so their agreement shows little. RPBE has no dispersion, so it binds large fragments too weakly, to the slab and to each other. A star marks what is adsorbed. Energies are electronic, with no zero-point energy unless they say so. PET-MAD ran with D3 dispersion. A covered cell keeps its whole layer, and no barrier to getting through that is counted. Against 15 barriers of small molecules on Ru, Rh, Ir and NiAl, derived from measurements (three are those of functionals that match molecular beams, one of them RPBE), the mean absolute error was 0.41 eV (46% of the mean size) in rev-vdW-DF2, 0.50 (55%) in r²SCAN+rVV10, 0.35 (39%) in optB88-vdW and 0.16 (18%) in RPBE. On average rev-vdW-DF2 put the 7 from the gas 0.56 eV (77%) too low, the 5 splittings on the surface 0.29 eV (31%) too low and the 3 recombinations 0.28 eV (22%) too high. In rev-vdW-DF2, 29 differences between them of over 0.2 eV (0.87 on average) were 58% off, and 86% had the right sign. So rev-vdW-DF2 missed our pass mark (0.2 eV and 25%, with differences under 50% off and 85% right in sign). RPBE met it. Trends between faces are barely tested. No measured case had a halogen, a precursor or a large ligand, or was on Mo or a silicide. That check is of clean faces. Among spectators only two values were checked, water's binding among O on Ru and CO's barrier to burning among O on Rh (with 0.44 of a layer, against the measured 0.5), and the mean absolute error was 0.18 eV (20% of the mean size) in rev-vdW-DF2, 0.33 (37%) in r²SCAN+rVV10, 0.18 (21%) in optB88-vdW and 0.27 (30%) in RPBE. These are too few for a pass."], "members": [{"member": "none", "rev-vdW-DF2": 1.31, "r²SCAN+rVV10": 1.43, "optB88-vdW": 1.29, "RPBE": 1.54}, {"member": "Br*, 6 in the cell, or 5.3 a nm²", "note": "Its own record lists doubts. ", "rev-vdW-DF2": 1.33, "r²SCAN+rVV10": 1.45, "optB88-vdW": 1.29, "RPBE": 1.55}], "agreement": {"margin": 0.05, "all methods but RPBE": {"on_each_member's_sign": {"agree": 2, "disagree": 0}, "on_each_pair's_order": {"agree": 0, "disagree": 0, "too_close_to_tell": 1}}, "all methods": {"on_each_member's_sign": {"agree": 2, "disagree": 0}, "on_each_pair's_order": {"agree": 0, "disagree": 0, "too_close_to_tell": 1}}, "r²SCAN+rVV10 against rev-vdW-DF2": {"on_each_member's_sign": {"agree": 2, "disagree": 0}, "on_each_pair's_order": {"agree": 0, "disagree": 0, "too_close_to_tell": 1}, "mean_difference": 0.12, "mean_absolute_difference_as_percent_of_the_mean_size": 9.1, "mean_absolute_difference_in_changes_between_members_as_percent_of_their_mean_size": null}, "optB88-vdW against rev-vdW-DF2": {"on_each_member's_sign": {"agree": 2, "disagree": 0}, "on_each_pair's_order": {"agree": 0, "disagree": 0, "too_close_to_tell": 1}, "mean_difference": -0.03, "mean_absolute_difference_as_percent_of_the_mean_size": 2.3, "mean_absolute_difference_in_changes_between_members_as_percent_of_their_mean_size": null}, "RPBE against rev-vdW-DF2": {"on_each_member's_sign": {"agree": 2, "disagree": 0}, "on_each_pair's_order": {"agree": 0, "disagree": 0, "too_close_to_tell": 1}, "mean_difference": 0.225, "mean_absolute_difference_as_percent_of_the_mean_size": 17.0, "mean_absolute_difference_in_changes_between_members_as_percent_of_their_mean_size": null}}}]}